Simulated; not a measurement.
{"formula": "Cu2MgSiS4", "space_group": "Pmn2_1", "property": "lattice thermal conductivity", "of": {"temperature_K": 600}, "method": {"name": "the phonons' Boltzmann equation with three-phonon, four-phonon and isotope scattering, and wave-like tunnelling between branches, on forces from r²SCAN", "program": "The DFT code, phono3py 4.13 and FourPhonon 1.3, with our own scripts for the force constants", "known_error": "In our test of r²SCAN near 300 K on 7 crystals with such strongly damped phonons, it was typically a factor of 1.4 from the measured value, and mostly too low."}, "notes": ["The conductivity is a mean over directions, for the perfect lattice as it is at 0 K, whether or not that survives to this temperature.", "The force constants were fitted to the forces in 86 randomly displaced supercells, with Born charges found by perturbation theory with r²SCAN.", "The strongest bonds set the cubic forces' share, which says little of a loosely held atom.", "The carriers' medians are weighted by the heat that each mode carries, and that of the free path needn't be the product of the other two. These medians follow whichever modes still carry the heat, so more scattering can raise them.", "Branches are counted from the lowest at each wavevector.", "The phonons' mesh has 441 wavevectors, and a listed mode's share of the heat is that of all its equivalent wavevectors together. The modes nearest Γ also stand for the longer waves that the mesh misses, so their shares, and those of the lowest frequencies, depend on the mesh. The four-phonon rates are sampled at random, so the lifetime and share of a mode that is scattered mostly that way can be far off.", "Tunnelling between branches is in the conductivity, and is left out of the shares of the heat and of the medians. Tunnelling isn't calculated again for any figure in grains, with one isotope or without four-phonon scattering.", "The grains' walls are taken to scatter every phonon.", "Wavevectors q are in the reciprocal axes of the conventional cell.", "The remaining notes are on the crystal's structure and ground state.", "r²SCAN puts Cu's and Ag's filled d levels too high, so such a compound's gap is typically 0.6 to 1.1 eV too narrow, and can close."], "caution": "Some of these results are doubtful; see the notes after them.", "structure": {"cell": {"a": 7.543, "b": 6.406, "c": 6.17}, "sites": [["Cu", "4b", 0.2479, 0.1766, 0], ["Mg", "2a", 0, 0.3439, 0.4897], ["Si", "2a", 0, 0.678, 0.9919], ["S", "2a", 0, 0.3587, 0.889], ["S", "2a", 0, 0.6953, 0.3389], ["S", "4b", 0.2284, 0.8379, 0.8691]], "relaxed_in": "r²SCAN", "starting_structure": "a measured one from the Crystallography Open Database"}, "values": {"conductivity_W_per_m_K": 2.3, "conductivity_by_axis_W_per_m_K": {"a": 2.5, "b": 1.9, "c": 2.3}, "isotopically_pure_conductivity_W_per_m_K": 2.3, "conductivity_in_100_nm_grains_W_per_m_K": 1.4, "lattice_thermal_diffusivity_mm2_per_s": 1.1, "isochoric_heat_capacity_MJ_per_m3_K": 2.14, "heat_carriers": {"median_free_path_nm": 58, "median_speed_km_per_s": 2.7, "median_lifetime_ps": 19, "percent_of_heat_capacity_that_carries_half_the_heat": 0.25}, "frequency_below_which_heat_is_carried_cm-1": {"50%": 37, "90%": 70}, "percent_of_heat_by_frequency_cm-1": {"0 to 20": 16, "20 to 40": 42, "40 to 60": 28, "60 to 80": 7, "80 to 100": 1, "100 to 120": 1, "120 to 140": 1, "140 to 160": 1, "over 160": 4}, "percent_of_heat_by_branch": {"1": 38, "2": 36, "3": 16, "4": 1, "5": 1, "6": 0, "7 to 48": 8}, "modes_that_carry_the_most_heat": [{"branch": 1, "at": "q = (1/7, 0, 0)", "equivalent_wavevectors": 2, "frequency_cm-1": 18, "speed_km_per_s": 2.8, "lifetime_ps": 110, "percent_of_heat": 4.8}, {"branch": 2, "at": "q = (1/7, 0, 0)", "equivalent_wavevectors": 2, "frequency_cm-1": 19, "speed_km_per_s": 2.9, "lifetime_ps": 80, "percent_of_heat": 3.8}, {"branch": 2, "at": "q = (0, 0, 1/9)", "equivalent_wavevectors": 2, "frequency_cm-1": 16, "speed_km_per_s": 2.6, "lifetime_ps": 100, "percent_of_heat": 3.5}, {"branch": 1, "at": "q = (0, 1/7, 0)", "equivalent_wavevectors": 2, "frequency_cm-1": 21, "speed_km_per_s": 2.8, "lifetime_ps": 68, "percent_of_heat": 3.5}, {"branch": 1, "at": "q = (0, 0, 1/9)", "equivalent_wavevectors": 2, "frequency_cm-1": 16, "speed_km_per_s": 2.6, "lifetime_ps": 100, "percent_of_heat": 3.5}, {"branch": 3, "at": "q = (0, 0, 1/9)", "equivalent_wavevectors": 2, "frequency_cm-1": 39, "speed_km_per_s": 6.2, "lifetime_ps": 17, "percent_of_heat": 3.4}, {"branch": 2, "at": "q = (1/7, 1/7, 1/9)", "equivalent_wavevectors": 8, "frequency_cm-1": 36, "speed_km_per_s": 3.0, "lifetime_ps": 21, "percent_of_heat": 3.4}, {"branch": 3, "at": "q = (1/7, 0, 0)", "equivalent_wavevectors": 2, "frequency_cm-1": 37, "speed_km_per_s": 5.4, "lifetime_ps": 20, "percent_of_heat": 3.3}], "heat_capacity_weighted_anharmonic_linewidth_percent_of_frequency": 6.1, "cubic_forces_at_classical_thermal_displacements_percent_of_harmonic": 29, "four_phonon_percent_of_heat_carrying_phonons_scattering": 21, "tunnelling_percent_of_conductivity": 12}, "ground_state": {"method": "r²SCAN", "program": "dft", "energy_above_hull_meV_per_atom": 2, "magnetic_order": "none"}, "notes_on_the_results": {"notes": ["The conductivity would be 24% higher without four-phonon scattering, and unchanged in the relaxation-time approximation.", "Our own correction for the longest sound waves, which phono3py's mesh samples poorly, gives 19% of the conductivity.", "At 600 K its phonons are strongly damped. Heat then also shifts their frequencies, which is left out, and can change the value by a third or more.", "A separate calculation of its harmonic spectrum, by frozen waves, found no imaginary mode at its own wavevectors."]}, "run_times": {"this_property": ["Drawing of randomly displaced supercells: 2 s on 4 vCPUs (AMD EPYC).", "r²SCAN single point, 44 runs: from 7 s (64 atoms, 4 k-points) to 34 s (80 atoms, 2×2×2 k-mesh) on 16 vCPUs, summing to 11 min.", "r²SCAN single point, 41 runs: from 12 s (64 atoms, 4 k-points) to 75 s (80 atoms, 4 k-points) on 4 vCPUs, summing to 25 min.", "r²SCAN single point, 5 runs (80 atoms): from 3 s (2×2×2 k-mesh) to 4 s (9 k-points) on one H100 GPU, summing to 17 s.", "r²SCAN DFPT permittivity and Born charges with their ground state (16 atoms, 54 k-points, 54-point k-mesh for the density and further k-points of its own for the field's response): 2.8 min on 4 vCPUs (Intel Xeon 6975P-C).", "phono3py and FourPhonon, phonon Boltzmann transport with three-phonon scattering and randomly sampled four-phonon processes, after a fit of force constants to given forces (16 atoms, 441 three-phonon q-points): 2.2 min on 16 vCPUs (AMD EPYC).", "Together these used 5.5 vCPU-hours and 17 s of an H100."]}}